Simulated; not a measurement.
{"formula": "Sr4MgSi2N6", "space_group": "Fddd", "property": "lattice thermal conductivity", "of": {"temperature_K": 600}, "method": {"name": "the phonons' Boltzmann equation with three-phonon, four-phonon and isotope scattering, and wave-like tunnelling between branches, on forces from r²SCAN", "program": "The DFT code, phono3py 4.13 and FourPhonon 1.3, with our own scripts for the force constants", "known_error": "In our test of r²SCAN near 300 K on 7 crystals with such strongly damped phonons, it was typically a factor of 1.4 from the measured value, and mostly too low."}, "notes": ["The crystal is taken as perfectly ordered, and any mixing of its elements on one kind of site, as in a solid solution, would usually lower the conductivity, and greatly if their masses differ widely.", "The conductivity is a mean over directions, for the perfect lattice as it is at 0 K, whether or not that survives to this temperature.", "The force constants were fitted to the forces in 54 randomly displaced supercells, with Born charges found by perturbation theory with r²SCAN.", "The strongest bonds set the cubic forces' share, which says little of a loosely held atom.", "The carriers' medians are weighted by the heat that each mode carries, and that of the free path needn't be the product of the other two. These medians follow whichever modes still carry the heat, so more scattering can raise them.", "The carriers' speed along a direction is only its part that way, and the figures that name no direction are of the mean.", "Branches are counted from the lowest at each wavevector.", "The phonons' mesh has 180 wavevectors, and a listed mode's share of the heat is that of all its equivalent wavevectors together. The modes nearest Γ also stand for the longer waves that the mesh misses, so their shares, and those of the lowest frequencies, depend on the mesh. The four-phonon rates are sampled at random, so the lifetime and share of a mode that is scattered mostly that way can be far off.", "Tunnelling between branches is in the conductivity, and is left out of the shares of the heat and of the medians.", "An element's sites are numbered in the order in which the structure lists them.", "Wavevectors q are in the reciprocal axes of the conventional cell.", "The remaining notes are on the crystal's structure and ground state.", "The gap in r²SCAN is typically 20 to 30% too narrow, by our tests."], "caution": "Some of these results are doubtful; see the notes after them.", "values": {"conductivity_W_per_m_K": 2.2, "conductivity_by_axis_W_per_m_K": {"a": 3.6, "b": 1.5, "c": 1.7}, "isotopically_pure_conductivity_W_per_m_K": 2.3, "conductivity_in_100_nm_grains_W_per_m_K": 2.0, "conductivity_by_axis_within_one_100_nm_grain_W_per_m_K": {"a": 3.4, "b": 1.4, "c": 1.4}, "frequency_below_which_heat_is_carried_in_100_nm_grains_cm-1": {"50%": 127, "90%": 388}, "percent_of_heat_by_the_lowest_three_branches_in_100_nm_grains": 34, "lattice_thermal_diffusivity_mm2_per_s": 0.91, "isochoric_heat_capacity_MJ_per_m3_K": 2.46, "heat_carriers": {"median_free_path_nm": 3.2, "median_speed_km_per_s": 2.9, "median_lifetime_ps": 1.6, "percent_of_heat_capacity_that_carries_half_the_heat": 3.4}, "heat_carriers_along_the_best_direction": {"median_speed_km_per_s": 3.3, "median_lifetime_ps": 0.5, "percent_of_heat_capacity_that_carries_half_the_heat": 2.6}, "heat_carriers_along_the_worst_direction": {"median_speed_km_per_s": 2.0, "median_lifetime_ps": 1.9, "percent_of_heat_capacity_that_carries_half_the_heat": 0.53}, "frequency_below_which_heat_is_carried_cm-1": {"50%": 108, "90%": 386}, "percent_of_heat_by_frequency_cm-1": {"0 to 50": 25, "50 to 100": 24, "100 to 150": 9, "150 to 200": 7, "200 to 250": 9, "250 to 300": 2, "300 to 350": 8, "350 to 400": 9, "400 to 450": 1, "450 to 500": 2, "over 500": 5}, "percent_of_heat_by_branch": {"1": 13, "2": 16, "3": 11, "4": 5, "5": 3, "6": 0, "7 to 78": 52}, "modes_that_carry_the_most_heat": [{"branch": 3, "at": "q = (0, 0, 1/3)", "equivalent_wavevectors": 2, "frequency_cm-1": 36, "speed_km_per_s": 6.4, "lifetime_ps": 14, "percent_of_heat": 3.9}, {"branch": 2, "at": "q = (0, 0, 1/3)", "equivalent_wavevectors": 2, "frequency_cm-1": 16, "speed_km_per_s": 2.9, "lifetime_ps": 49, "percent_of_heat": 2.7}, {"branch": 2, "at": "q = (1/5, 0, 1/3)", "equivalent_wavevectors": 4, "frequency_cm-1": 40, "speed_km_per_s": 4.3, "lifetime_ps": 6.9, "percent_of_heat": 2.5}, {"branch": 2, "at": "q = (0, 1/3, 1/3)", "equivalent_wavevectors": 4, "frequency_cm-1": 40, "speed_km_per_s": 3.3, "lifetime_ps": 7.0, "percent_of_heat": 2.0}, {"branch": 1, "at": "q = (1/5, 0, 1/3)", "equivalent_wavevectors": 4, "frequency_cm-1": 29, "speed_km_per_s": 2.8, "lifetime_ps": 12, "percent_of_heat": 1.9}, {"branch": 3, "at": "q = (0, 1/3, 0)", "equivalent_wavevectors": 2, "frequency_cm-1": 63, "speed_km_per_s": 5.6, "lifetime_ps": 3.5, "percent_of_heat": 1.7}, {"branch": 3, "at": "q = (1/5, 0, 0)", "equivalent_wavevectors": 2, "frequency_cm-1": 60, "speed_km_per_s": 5.3, "lifetime_ps": 4.8, "percent_of_heat": 1.7}, {"branch": 4, "at": "q = (0, 1/3, 1/3)", "equivalent_wavevectors": 4, "frequency_cm-1": 69, "speed_km_per_s": 5.1, "lifetime_ps": 2.5, "percent_of_heat": 1.6}], "heat_capacity_weighted_anharmonic_linewidth_percent_of_frequency": 4.1, "cubic_forces_at_classical_thermal_displacements_percent_of_harmonic": 20, "four_phonon_percent_of_heat_carrying_phonons_scattering": 17, "tunnelling_percent_of_conductivity": 22}, "structure": {"origin_choice": 2, "cell": {"a": 7.737, "b": 10.449, "c": 19.828}, "sites": [["Sr", "16g", 0.125, 0.125, 0.2912], ["Sr", "16g", 0.125, 0.125, 0.4741], ["Mg", "8a", 0.125, 0.125, 0.125], ["Si", "16e", 0.4675, 0.125, 0.125], ["N", "16f", 0.125, 0.4979, 0.125], ["N", "32h", 0.0871, 0.3707, 0.4456]], "relaxed_in": "r²SCAN", "starting_structure": "a guess, made by putting other elements into another crystal's structure, and relaxing or resizing it with learned potentials"}, "ground_state": {"method": "r²SCAN", "program": "dft", "energy_above_hull_meV_per_atom": 0, "magnetic_order": "none"}, "notes_on_the_results": {"notes": ["The conductivity would be 18% higher without four-phonon scattering, and 1% higher in the relaxation-time approximation.", "Our own correction for the longest sound waves, which phono3py's mesh samples poorly, gives 7% of the conductivity.", "The grains' walls are taken to scatter every phonon. The conductivity in grains includes 0.50 W/(m K) of tunnelling, which was calculated again with the walls' scattering added to the modes' widths. The values by axis within one grain include tunnelling.", "Tunnelling isn't calculated again for the mean values without four-phonon scattering and with one isotope of each element, but is held at 0.50 W/(m K).", "By the fitted force constants, the lowest optical mode at Γ is 59 cm⁻¹, moving the atoms mostly along a, with 99% of its kinetic energy on Sr (74% on Sr2 and 25% on Sr1); and the lowest mode of the waves that double the cell, at the zone-boundary point q = (0, 0, 1), is 43 cm⁻¹, moving the atoms mostly along a, with 81% of its kinetic energy on Sr (48% on Sr2 and 33% on Sr1). A mode can be low because its atoms are heavy, so these shares needn't show which atom is held most loosely.", "At 600 K its phonons are strongly damped. Heat then also shifts their frequencies, which is left out, and can change the value by a third or more.", "A separate calculation of its harmonic spectrum, by frozen waves, found no imaginary mode at its own wavevectors."]}, "run_times": {"this_property": ["Drawing of randomly displaced supercells: 2 s on 4 vCPUs (AMD EPYC).", "r²SCAN single point, 56 runs: from 7 s (78 atoms, 4 k-points) to 36 s (130 atoms, 6 k-points) on 16 vCPUs (AMD EPYC), summing to 15 min.", "r²SCAN single point, 2 runs (78 atoms, 2 k-points): 16 s each on 4 vCPUs (AMD EPYC).", "r²SCAN DFPT permittivity and Born charges with their ground state (26 atoms, 48 k-points, further k-points of its own for the field's response): 25 s on 16 vCPUs (AMD EPYC).", "phono3py and FourPhonon, phonon Boltzmann transport with three-phonon scattering and randomly sampled four-phonon processes, after a fit of force constants to given forces (26 atoms, 180 three-phonon q-points): 4.8 min on 16 vCPUs (AMD EPYC).", "Together these used 5.4 vCPU-hours."]}}